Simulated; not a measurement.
{"step": "cyclo[CH(SiH)CHCHCHCH]* → (Cp)* + SiH*", "abbreviations": {"Cp": "cyclopentadienyl, C5H5"}, "face": "CoSi₂(111)", "about": "Part of a network of reactions for the thermal atomic layer deposition of CoSi2 on itself. The slab was cut from the crystal at rev-vdW-DF2's lattice (a = 5.349 Å), and is 10.7 Å thick, with its lowest 50% of atoms held and Si outermost. In rev-vdW-DF2 it had the lowest surface energy of 18 endings of 9 low-index faces that aren't polar, each in its smallest cell, at chemical potentials midway between those of the film's equilibria with its two neighbouring solids. In rev-vdW-DF2's tests of this slab with Cl, CO and an adatom, a finer k-mesh than the energies' moved an energy of adsorption by up to 0.02 eV (1.6%), a wider cell (where the site was the same) by 0.01 eV (1.2%), and more held layers by 0.09 eV (7.5%), where the percentages are of those energies' mean size.", "method": "Plane-wave PAW DFT in our DFT code. rev-vdW-DF2 made the structures and vibrations, from starts that learned potentials proposed, and r²SCAN+rVV10, optB88-vdW and RPBE are single points on those structures. optB88-vdW is close kin to rev-vdW-DF2, so their agreement shows little, and RPBE has no dispersion, so it binds large fragments too weakly. A star marks what is adsorbed. Each fragment is alone in its cell on a clean face, where a film that grows is crowded and rough. Energies are electronic, with no zero-point energy unless they say so. The slab is Co36Si72, with its lowest 54 atoms held, in a cell of 1.12 nm² by 27.5 Å, with a dipole correction. Its k-mesh is 2×2 shifted for structures and 3×3 shifted for energies, which are extrapolated from a Gaussian smearing of 0.2 eV. Each energy had a search for lower electronic states. rev-vdW-DF2's also tested for a magnet, and the other methods have spin only where it found one. Wavenumbers are with the slab held still, so by the reduced mass the stretch of a bond to one of its atoms is too low, by up to about half where that atom is much the lighter. Reactants and products are each at their lowest found, and apart, from runs that aren't among those timed here. Atoms count as bonded within 1.22 times the sum of their covalent radii plus 0.1 Å, and hollows of different stacking aren't told apart.", "search": "The learned potential PET-MAD began 18 scans and 40 guesses with the bonds half made, and refined the lowest, which it also tried at 24 other places. Another learned potential climbed from 32 copies of the lowest tops. DFT tried 3 of the lowest paths, and a lower one may exist. Moves between sites and conformers are taken to be faster than the step. One calculator jumped between all these structures, which is the likely cause of any warning on its trajectory's energy.", "known_errors": ["Against 15 barriers of small molecules on Ru, Rh, Ir and NiAl, derived from measurements (three are those of functionals that match molecular beams, one of them RPBE), the mean absolute error was 0.41 eV (46% of the mean size) in rev-vdW-DF2, 0.50 (55%) in r²SCAN+rVV10, 0.35 (39%) in optB88-vdW and 0.16 (18%) in RPBE. On average rev-vdW-DF2 put the 7 from the gas 0.56 eV (77%) too low, the 5 splittings on the surface 0.29 eV (31%) too low and the 3 recombinations 0.28 eV (22%) too high. In rev-vdW-DF2, 29 differences between them of over 0.2 eV (0.87 on average) were 58% off, and 86% had the right sign. So rev-vdW-DF2 missed our pass mark (0.2 eV and 25%, with differences under 50% off and 85% right in sign). RPBE met it. Trends between faces are barely tested. No measured case had a halogen, a precursor or a large ligand, or was on Mo or a silicide.", "A random 162 steps were searched again on PET-MAD alone, about three times as hard and from another seed. In rev-vdW-DF2 its top was over 0.1 eV lower (about 14% of a typical barrier) in 24, and that much higher in 11. Only 10 of the lower ones were converged saddles that lead to the products, and those were at most 0.5 eV lower.", "As a test of the program alone, VASP made r²SCAN+rVV10 single points on the same structures for 1099 steps of smaller fragments without spin. Its barriers differed from our DFT code's by a mean 0.004 eV (0.6% of their mean size), and by at most 0.03."], "outcome": "The top is a saddle that was converged on DFT's forces, with a negative curvature along its mode. DFT relaxations from its two sides gave the structures before and after it. Those could stop at 0.05 eV/Å, so either may be a shelf and no true minimum.", "top_above_the_reactants_eV": {"r²SCAN+rVV10": 0.83, "optB88-vdW": 1.06, "RPBE": 1.22}, "reaction_energy_eV": {"rev-vdW-DF2": -0.03, "r²SCAN+rVV10": -0.38, "optB88-vdW": 0.22, "RPBE": 0.05, "range": "0.60 eV, 353% of their mean size (0.60 eV without RPBE)", "signs": "differ"}, "rates": {"about": "By transition-state theory, at kT/h over the highest in free energy of the top and the two sides, with no tunnelling, diffusion or count of equivalent paths. Where two fragments meet, a constant is per site, and is to be multiplied by both coverages. The adsorbate's atoms vibrate harmonically on a rigid slab, with imaginary modes and those under 50 cm⁻¹ raised to that, which understates the entropy of what is loosely bound.", "°C": [200, 300, 400], "forward": {"rev-vdW-DF2_zero_point_change_to_the_top_eV": -0.05, "rev-vdW-DF2_prefactor_over_the_top_at_300_°C_per_s": "5.2e+11", "log10_rate_constant_per_s": {"rev-vdW-DF2": [2.4, 4.0, 5.2], "r²SCAN+rVV10": [3.4, 4.9, 5.9], "optB88-vdW": [0.9, 2.8, 4.2], "RPBE": [-0.7, 1.4, 3.0], "range": [4.1, 3.5, 2.9], "range_without_RPBE": [2.5, 2.1, 1.7]}}, "backward": {"rev-vdW-DF2_zero_point_change_to_the_top_eV": -0.03, "rev-vdW-DF2_prefactor_over_the_top_at_300_°C_per_s": "4.8e+12", "log10_rate_constant_per_s": {"rev-vdW-DF2": [2.8, 4.6, 5.8], "r²SCAN+rVV10": [0.1, 2.3, 3.9], "optB88-vdW": [4.0, 5.5, 6.6], "RPBE": [0.5, 2.6, 4.2], "range": [3.9, 3.2, 2.7], "range_without_RPBE": [3.9, 3.2, 2.7]}}}, "in_rev-vdW-DF2": {"apart": {"cyclo[CH(SiH)CHCHCHCH]*": "Si to 1 Co and 2 Si", "(Cp)*": "C to 1 Si; C to 1 Co and 1 Si (×2)", "SiH*": "Si to 3 Co and 4 Si"}, "along_the_path": {"before": {"eV_against_the_top_on_the_structures_mesh": -0.69, "parting_Si1–C3_Å": 1.96, "bonded": "Si to 1 Co and 2 Si; C to 1 Co and 1 Si (×2)"}, "top": {"eV_against_the_top_on_the_structures_mesh": 0.0, "parting_Si1–C3_Å": 2.91, "bonded": "Si to 1 Co and 2 Si; C to 1 Co; C to 1 Co and 1 Si; C to 1 Si"}, "after": {"eV_against_the_top_on_the_structures_mesh": -0.06, "parting_Si1–C3_Å": 3.39, "bonded": "Si to 1 Co and 2 Si; C to 1 Co and 1 Si; C to 1 Si"}}, "at_the_top": {"bonds_to_the_slab_Å": {"Si1–Co(s)": [2.16], "Si1–Si(s)": [2.35, 2.54], "C5–Co(s)": [2.29], "C7–Co(s)": [2.11], "C7–Si(s)": [2.36], "C9–Si(s)": [1.99]}, "own_bonds_Å": {"Si1–H2": 1.5, "C3–C5": 1.47, "C5–C7": 1.46, "C7–C9": 1.5, "C3–C11": 1.37, "C9–C11": 1.46}, "bader_charge_e": -0.54, "bader_charges_e": {"Si1": 0.78, "C3": -0.09, "C5": -0.19, "C7": -0.18, "C9": -0.48, "C11": -0.03}, "work_function_eV": {"clean": 5.15, "with_it": 4.23}, "d_band_centre_of_the_bonded_atoms_when_clean_eV": -1.26, "largest_move_of_a_slab_atom_Å": 0.31, "wavenumbers_cm-1": "97i 95 114 126 198 211 246 335 349 395 507 565 601 738 752 800 813 845 879 900 940 970 1017 1043 1077 1226 1229 1288 1338 1470 2090 3014 3035 3049 3108 3128", "structure_Å": "Si1 0.00 0.00 1.40; H2 -0.11 0.35 2.86; C3 -1.50 -2.19 2.58; H4 -1.61 -1.23 3.07; C5 -2.58 -2.83 1.82; H6 -3.64 -2.58 2.01; C7 -2.16 -4.20 1.59; H8 -2.82 -5.06 1.75; C9 -0.73 -4.32 2.03; H10 -0.40 -5.23 2.53; C11 -0.43 -3.04 2.66; H12 0.53 -2.81 3.14; Co(s) -0.61 -0.18 -0.66; Si(s) 1.50 -1.27 0.12; Si(s) -0.49 2.09 0.06; Co(s) -2.41 -3.46 -0.37; Si(s) -0.37 -4.55 0.09"}}, "run_times": ["a search for a fragment's poses with the learned potential PET-MAD (120 atoms): 1,250 s on 16 vCPUs (AMD EPYC).", "a search for a step's saddles with the learned potential PET-MAD (120 atoms): 3,339 s on 16 vCPUs (AMD EPYC).", "rev-vdW-DF2 search for a saddle and its ends in our DFT code, with the learned potential PET-MAD choosing the steps, 2 runs (120 atoms): 637 to 1,056 s each on 16 vCPUs (AMD EPYC).", "rev-vdW-DF2 relaxation of a slab in our DFT code (108 atoms): 32 s on 16 vCPUs (AMD EPYC).", "rev-vdW-DF2 single point on a slab in our DFT code, with a search for lower electronic states, 3 runs (108 to 120 atoms): 19 to 446 s each on 16 vCPUs (AMD EPYC).", "r²SCAN+rVV10 single point on a slab in our DFT code, with a search for lower electronic states, 2 runs (108 to 120 atoms): 115 to 242 s each on 16 vCPUs (AMD EPYC).", "optB88-vdW single point on a slab in our DFT code, with a search for lower electronic states, 2 runs (108 to 120 atoms): 45 to 85 s each on 16 vCPUs (AMD EPYC).", "RPBE single point on a slab in our DFT code, with a search for lower electronic states, 2 runs (108 to 120 atoms): 34 to 46 s each on 16 vCPUs (AMD EPYC).", "searches for saddles and their ends with a learned potential, and not DFT (120 atoms): 23 s on one shared H100.", "rev-vdW-DF2 force constants of an adsorbate by finite differences in our DFT code, 2 runs (120 atoms): 688 to 720 s each on 16 vCPUs (AMD EPYC)."]}